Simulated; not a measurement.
{"formula": "Sr2NiPt3Sn4", "space_group": "P-4m2", "property": "Mössbauer parameters", "of": {"nucleus": "119Sn"}, "method": {"name": "r²SCAN", "program": "dft", "known_error": "In our tests its isomer shifts missed 27 measured ones by 0.12 mm/s on average, and its splittings were typically a quarter off, and too large for tin(II)."}, "notes": ["The parameters are for atoms at rest. Velocities are for the γ ray of 23.87 keV. The splitting has the sign of eQVzz, for the excited level's tabulated quadrupole moment Q of −132 mb (Stone, IAEA, INDC(NDS)-0833, 2021). A site's number counts its element's sites in the structure's order.", "The isomer shift is against CaSnO₃ or SnO₂, from the density at the nucleus by a straight line that is fitted to the measured shifts of 27 sites. How well it ranks similar crystals hasn't been tested.", "Spin–orbit coupling is left out, which can move the gradients at and beside Pt and Sn. In our tests it moved some heavy elements' by next to nothing, and Bi's in Bi₂Se₃ by over half."], "values": {"sites": {"Sn1": {"isomer_shift_mm_per_s": 1.7, "quadrupole_splitting_mm_per_s": 0.85, "Vzz_1e21_V_per_m2": -10.2, "asymmetry": 0, "Vzz_axis": "along c"}, "Sn2": {"isomer_shift_mm_per_s": 1.69, "quadrupole_splitting_mm_per_s": 0.87, "Vzz_1e21_V_per_m2": -10.5, "asymmetry": 0, "Vzz_axis": "along c"}, "Sn3": {"isomer_shift_mm_per_s": 1.71, "quadrupole_splitting_mm_per_s": -0.08, "Vzz_1e21_V_per_m2": 0.97, "asymmetry": 0.06, "Vzz_axis": "at right angles to c"}}, "mean_isomer_shift_mm_per_s": 1.7}, "structure": {"cell": {"a": 4.61, "c": 10.677}, "sites": [["Sr", "2g", 0, 0.5, 0.2427], ["Ni", "1a", 0, 0, 0], ["Pt", "1b", 0.5, 0.5, 0], ["Pt", "2g", 0, 0.5, 0.631], ["Sn", "1c", 0.5, 0.5, 0.5], ["Sn", "1d", 0, 0, 0.5], ["Sn", "2g", 0, 0.5, 0.8815]], "relaxed_in": "r²SCAN", "starting_structure": "a calculated one from the Alexandria database"}, "ground_state": {"method": "r²SCAN", "program": "dft", "energy_above_hull_meV_per_atom": 20, "magnetic_order": "none"}, "notes_on_the_results": {"notes": ["By Löwdin's projections, Sn1's valence shell holds 1.36 s and 2.71 p electrons, of which the p orbital along the axis of Vzz holds 1.02 electrons, and the two across it 0.84 each on average; Sn2's valence shell holds 1.36 s and 2.71 p electrons, of which the p orbital along the axis of Vzz holds 1.02 electrons, and the two across it 0.84 each on average; Sn3's valence shell holds 1.39 s and 2.90 p electrons, of which the p orbital along the axis of Vzz holds 0.99 electrons, and the two across it 0.96 each on average. These counts move charge from anions to cations, so they compare only between sites with like neighbours, and to about 0.03 electron. In our tests an imbalance of under 0.2 electron followed the gradient poorly. In a few test crystals an s electron was worth about +3.6 mm/s of shift, and a p electron −0.4."]}, "run_times": {"this_property": ["r²SCAN single point with electric field gradients (10 atoms, 1,690 k-points): 32 s on 16 vCPUs (AMD EPYC).", "r²SCAN single point with electric field gradients (10 atoms, 784 k-points): 57 s on 4 vCPUs (AMD EPYC).", "r²SCAN single point (10 atoms, 384 k-points): 43 s on 4 vCPUs (AMD EPYC).", "Together these used 15 vCPU-minutes."]}}